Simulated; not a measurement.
{"formula": "Ca2MgZn6", "space_group": "P-3m1", "property": "relaxed structure and formation energy", "method": {"name": "r²SCAN", "program": "dft", "known_error": "On alloys and other crystals with few anions or none in our tests, it missed measured formation enthalpies by 0.05 eV per atom and volumes by 1.5% on average. Its competing phases and elements may have used any of our builds. Put on one zero, their energies agreed within 0.13 meV per atom in nine of ten, but about one magnetic run in fifty ended in another state."}, "notes": ["A learned potential took the relaxation's first steps, and DFT finished it. No distortion of lower symmetry was looked for, except any that an order of spins or orbitals brings, so the crystal may be unstable against one.", "The hull is built from a list of measured and predicted phases of these elements, in the same method. Most of those were relaxed by a learned potential and then loosely by DFT, which in a few left the potential's cell as it was.", "The states at the Fermi level are averaged over about 0.1 eV.", "The formation energy is relative to fcc Ca, hcp Mg and hcp Zn.", "Our list of phases has no other structure of this formula, so none was compared."], "structure": {"cell": {"a": 5.807, "c": 6.028}, "sites": [["Ca", "2d", "1/3", "2/3", 0.145], ["Mg", "1a", 0, 0, 0], ["Zn", "6i", 0.1815, 0.8185, 0.6496]], "relaxed_in": "r²SCAN", "before_relaxation": {"source": "a calculated one from the Alexandria database", "space_group": "P-3m1", "cell": {"a": 5.822, "c": 6.208}, "sites": [["Ca", "2d", "1/3", "2/3", 0.1429], ["Mg", "1a", 0, 0, 0], ["Zn", "6i", 0.1781, 0.8219, 0.6523]]}}, "values": {"formation_energy_eV_per_atom": -0.199, "energy_above_hull_meV_per_atom": 79, "cohesive_energy_eV_per_atom": 1.83, "band_gap_eV": 0.0, "states_at_fermi_level_per_eV_per_atom": 0.39, "unenhanced_sommerfeld_coefficient_mJ_per_K2_per_mol_of_atoms": 0.92, "density_g_per_cm3": 4.69, "volume_Å3_per_atom": 19.56, "magnetic_order": "none", "dimensions_of_bonding": 3, "is_polar": false, "nearest_neighbours_Å": {"Zn–Zn": 2.57, "Mg–Zn": 2.79, "Ca–Zn": 3.16}, "neighbours": {"Ca": "12 Zn (6 at 3.16, 3 at 3.35 and 3 at 3.40 Å), 3 Mg at 3.46 Å and 3 Ca at 3.78 Å", "Mg": "6 Zn at 2.79 Å and 6 Ca at 3.46 Å [icosahedron]", "Zn": "6 Zn (2 at 2.57, 2 at 2.65 and 2 at 3.16 Å), 1 Mg at 2.79 Å and 4 Ca (2 at 3.16, 1 at 3.35 and 1 at 3.40 Å)"}, "lowest_mixture_of_other_formulas": [{"formula": "CaMgZn5", "space_group": "Pnma", "share_of_atoms": 0.556, "formation_energy_eV_per_atom": -0.263, "structure_is_from": "Alexandria"}, {"formula": "CaZn2", "space_group": "Imma", "share_of_atoms": 0.381, "formation_energy_eV_per_atom": -0.318, "structure_is_from": "the Materials Project"}, {"formula": "CaMg2Zn", "space_group": "Cmcm", "share_of_atoms": 0.064, "formation_energy_eV_per_atom": -0.175, "structure_is_from": "OQMD"}], "energy_above_that_mixture_meV_per_atom": 79}, "notes_on_the_results": {"notes": ["No lower state came from starting with parallel spins."]}, "run_times": {"relaxation_and_ground_state": ["The learned potential PET-MAD, first guess at the structure, which DFT may not use (9 atoms): 11 s on 4 vCPUs (AMD EPYC).", "r²SCAN single point, 5 runs (9 atoms): from 6 s (180 k-points, light settings) to 14 s (675 k-points) on 4 vCPUs (AMD EPYC), summing to 55 s.", "r²SCAN relaxation, 2 runs (9 atoms): 9 s (288 k-points, 5 steps) and 11 s (675 k-points, 4 steps) on 16 vCPUs (AMD EPYC).", "r²SCAN single point with band energies (9 atoms, 336 k-points, bands at 189 k-points): 11 s on 16 vCPUs (AMD EPYC).", "Together these used 13 vCPU-minutes."]}}